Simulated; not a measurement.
{"formula": "CdP2O6", "space_group": "C2/c", "property": "spin–orbit splittings at the band edges", "method": {"name": "r²SCAN with spin–orbit coupling", "program": "dft", "known_error": "In our tests on 11 semiconductors with no atom heavier than tellurium, r²SCAN's split-off energies were typically 5% under the measured ones (in Carrier and Wei, arXiv:cond-mat/0403409), while its gaps are usually too narrow, and its spin splittings have had only one test against measurement (Sakano et al., arXiv:1205.3005)."}, "notes": ["The bands, and so the gap, were made self-consistent with spin–orbit coupling, with no atom moved.", "The crystal has an inversion, which with time reversal keeps every level twofold, so no band's spins are split.", "The remaining notes are on the crystal's structure and ground state.", "A real form can lie above another if it is made at high pressure or temperature. DFT can also misrank two forms, as r²SCAN puts rutile above anatase, and hcp Co above bcc.", "The gap in r²SCAN is typically 20 to 30% too narrow, by our tests."], "structure": {"cell": {"a": 12.498, "b": 8.648, "c": 10.473, "beta": 119.87}, "sites": [["Cd", "4c", 0.25, 0.25, 0], ["Cd", "4e", 0, 0.5356, 0.25], ["P", "8f", 0.0074, 0.2304, 0.4778], ["P", "8f", 0.1892, 0, 0.6899], ["O", "8f", 0.0415, 0.2584, 0.9184], ["O", "8f", 0.0489, 0.3633, 0.4257], ["O", "8f", 0.0931, 0.1361, 0.163], ["O", "8f", 0.1175, 0.1077, 0.5483], ["O", "8f", 0.2064, 0.4308, 0.8239], ["O", "8f", 0.219, 0.079, 0.8277]], "relaxed_in": "r²SCAN", "starting_structure": "a measured one from the Crystallography Open Database"}, "values": {"r²SCAN_gap_without_the_coupling_eV": 4.93, "r²SCAN_gap_with_the_coupling_eV": 4.93, "valence_top_at": "Γ", "conduction_bottom_at": "Γ", "valence_spin_splitting_meV": 0, "valence_spin_splitting_coefficient_α_eV_Å": 0, "conduction_spin_splitting_meV": 0, "conduction_spin_splitting_coefficient_α_eV_Å": 0}, "ground_state": {"method": "r²SCAN", "program": "dft", "energy_above_hull_meV_per_atom": 7, "magnetic_order": "none"}, "notes_on_the_results": {"notes": ["Without the coupling, neither edge is a threefold level that lies clear of the other bands, so no split-off energy is given.", "The remaining notes are on the crystal's structure and ground state.", "The crystal lies 7 meV per atom above another structure of this formula, one from the Materials Project in space group Pbca."]}, "run_times": {"this_property": ["r²SCAN+SOC single point with band energies (36 atoms, 18 k-points, with a search for the band edges over many further k-points): 27 s on 16 vCPUs (AMD EPYC)."]}}